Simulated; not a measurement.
{"material": "amorphous Ge₁₅Te₇₅Se₁₀", "family": "selector and phase-change alloys", "design": {"base": "Te", "second": "Ge", "second_percent": 15, "third": "Se", "third_percent": 10, "fourth": null, "fourth_percent": 0}, "nominal_atomic_percent": {"Ge": 15.0, "Se": 10.0, "Te": 75.0}, "method": "One cell of this glass, which learned potentials quenched from the melt and DFT then relaxed. One cell's values scatter about the glass's. The melts were cooled under a load, which was chosen to bring six trial glasses near their measured densities. So fast a quench leaves more disorder than a real glass has, and the composition may really crystallise or unmix. VASP then calculated the cells in r²SCAN+rVV10 at one k-point, without spin. A cell counts as relaxed if no force is over 0.15 eV/Å. A learned potential proposes how the ions follow a strain or a field, and directions in which it slides are pinned. That can leave one cell's modulus a fifth too high. The moduli are Voigt's averages, an upper bound. Neighbours are counted within 0.4 Å of the sum of their covalent radii but not across four-membered rings, and their means are over the atoms. The mean bond length averages each kind of bond's median. The formation energy is from the elements' crystals and molecules, whose runs had their own cutoff and k-meshes, with no correction. The electrons' responses are plain r²SCAN's. The spectrum is of independent electrons on a finer mesh, with the empty bands raised by HSE06's shift. Tauc's line is fitted where α is 100,000 to 400,000 per cm. The index is at 1550 nm, from that spectrum alone. The index leaves out the defects' absorption, below the Tauc gap or under 0.25 eV in r²SCAN. A nearly gapless cell's index can be a fifth from the others'.", "check_against_measurements": {"summary": "Against measurements on chalcogenide films and glasses, this method's mean error, and its root-mean-square error in a change, were: density 3% low and 4% (32 cases, and 1 with no value); Young's modulus 14% low and 20% (32 cases); index 7% high and 11% (18 cases); dielectric constant κ 4% high and 24% (8 cases, and 2 with no value); Tauc gap 22% low and 29% (27 cases). Over amorphous materials of all sorts, they were 1% high and 2% for 50 bond lengths, and 1% high and 13% for 53 coordination numbers. Between like materials the Tauc gap did no better than predicting no change. There were too few cases to judge dielectric constant κ. No formation energy or thermal conductivity was compared.", "properties": {"density": {"bar": "met", "least_change_taken_as_resolved": "10%"}, "Young's modulus": {"bar": "missed, with an error in a change of 20%, against a bar of 13% and 44% for predicting no change", "least_change_taken_as_resolved": "22%"}, "refractive index": {"bar": "missed, with an error in a change of 11%, against a bar of 3.5% and 22% for predicting no change", "least_change_taken_as_resolved": "13%"}, "mean bond length": {"bar": "missed, with an error in a change of 2.7% among films, against a bar of 2% and 22% for predicting no change", "least_change_taken_as_resolved": "4%"}, "mean coordination number": {"bar": "missed, with an error in a change of 13% (15% among films), against a bar of 10% and 69% for predicting no change", "least_change_taken_as_resolved": "17%"}}, "failed": {"Tauc gap, between like materials": "an error in a change of 29%, against a bar of 9% and 24% for predicting no change"}}, "atoms_in_the_cell": {"Ge": 15, "Se": 10, "Te": 75}, "density_g_per_cm3": 5.406, "youngs_modulus_gpa": 19.519, "mean_coordination": 2.58, "mean_bond_length_angstrom": 2.736, "formation_energy_ev_per_atom": 0.049, "bulk_modulus_gpa": 15.539, "shear_modulus_gpa": 7.562, "failures": [], "structure_from_the_learned_potential": {"cubic_cell_side_angstrom": 15.133, "positions_angstrom": {"Ge": [[8.679, 8.081, 11.412], [5.903, 6.683, 10.4], [3.323, 13.049, 8.578], [1.711, 5.185, 5.979], [10.001, 9.457, 8.363], [8.468, 6.169, 2.127], [2.637, 8.911, 13.915], [13.573, 12.998, 0.603], [11.624, 5.047, 3.948], [2.952, 6.103, 12.434], [11.165, 14.76, 13.302], [1.071, 0.872, 0.861], [12.509, 2.197, 6.287], [5.673, 0.369, 4.422], [3.095, 10.388, 7.003]], "Se": [[10.011, 9.896, 10.712], [6.367, 8.568, 11.792], [11.737, 2.667, 4.018], [13.695, 6.165, 4.155], [11.821, 12.634, 14.059], [2.739, 8.334, 11.572], [2.869, 6.683, 14.774], [3.887, 10.803, 9.222], [4.872, 4.93, 11.676], [2.173, 12.541, 6.548]], "Te": [[0.591, 8.599, 1.933], [12.765, 12.447, 10.418], [11.413, 9.34, 4.142], [1.66, 4.398, 2.055], [1.187, 8.612, 7.098], [14.25, 5.081, 6.476], [11.106, 1.491, 15.067], [6.732, 5.738, 0.222], [4.292, 14.666, 14.147], [2.405, 12.513, 14.543], [5.276, 0.644, 11.451], [12.257, 8.752, 13.659], [11.888, 14.618, 5.953], [8.434, 4.213, 13.644], [4.823, 10.029, 4.997], [0.07, 1.263, 6.395], [7.468, 11.029, 6.146], [13.72, 10.153, 5.418], [8.388, 6.135, 9.662], [2.177, 7.447, 4.773], [8.85, 14.986, 12.157], [12.448, 4.092, 12.825], [13.723, 9.665, 9.419], [6.592, 3.304, 7.715], [4.486, 7.246, 8.318], [2.754, 4.907, 8.353], [10.97, 11.634, 2.662], [1.726, 14.288, 10.314], [14.02, 7.811, 11.66], [7.687, 8.534, 7.586], [10.321, 3.323, 10.329], [0.178, 11.649, 11.21], [14.55, 2.674, 1.716], [8.132, 14.905, 5.2], [1.118, 4.296, 12.128], [10.176, 11.727, 7.15], [0.137, 14.482, 14.109], [7.636, 12.47, 2.852], [10.055, 9.791, 0.76], [12.139, 5.576, 10.445], [5.001, 13.396, 3.019], [12.006, 7.872, 7.815], [9.849, 7.309, 13.623], [14.537, 5.644, 13.854], [0.288, 9.95, 14.642], [10.885, 5.472, 1.476], [14.619, 14.165, 4.093], [13.095, 0.121, 11.497], [4.436, 10.427, 14.949], [7.073, 12.104, 9.754], [7.05, 2.576, 10.324], [0.24, 11.012, 3.406], [12.637, 0.055, 1.911], [7.072, 1.916, 14.347], [11.824, 1.287, 9.282], [2.97, 1.708, 10.108], [8.244, 13.499, 0.322], [5.566, 14.258, 8.048], [4.594, 6.708, 2.408], [1.947, 14.807, 2.992], [8.071, 11.161, 13.967], [3.244, 1.964, 0.004], [9.396, 13.755, 9.687], [9.975, 6.051, 5.706], [6.053, 7.374, 4.642], [5.757, 2.542, 2.98], [2.522, 3.26, 4.42], [5.888, 12.097, 12.248], [8.784, 2.139, 6.542], [8.161, 8.694, 2.784], [3.986, 0.799, 6.323], [13.933, 14.24, 7.847], [7.931, 4.748, 4.311], [0.351, 2.933, 8.679], [8.117, 1.628, 1.752]]}}, "structure_relaxed_by_dft": {"cubic_cell_side_angstrom": 15.207, "positions_angstrom": {"Ge": [[8.715, 8.141, 11.375], [5.933, 6.634, 10.38], [3.261, 13.018, 8.468], [1.869, 5.041, 5.922], [9.994, 9.504, 8.284], [8.711, 6.352, 2.064], [2.833, 9.147, 13.89], [13.846, 13.177, 0.717], [11.777, 5.136, 3.831], [3.021, 6.273, 12.542], [11.48, 14.703, 13.357], [1.042, 0.901, 0.868], [12.407, 2.392, 6.319], [5.606, 0.432, 4.488], [2.951, 10.315, 6.967]], "Se": [[9.981, 10.007, 10.611], [6.383, 8.58, 11.699], [11.632, 2.775, 4.011], [13.949, 6.069, 3.912], [12.084, 12.638, 14.317], [2.821, 8.468, 11.572], [3.196, 6.982, 14.821], [3.877, 10.79, 9.118], [4.814, 4.946, 11.696], [2.21, 12.523, 6.389]], "Te": [[0.879, 8.806, 1.818], [13.003, 12.375, 10.517], [11.235, 10.152, 4.907], [1.747, 4.287, 1.935], [1.139, 8.458, 7.182], [14.431, 5.102, 6.28], [11.147, 1.405, 15.044], [7.023, 6.129, 0.073], [4.409, 15.003, 14.119], [2.57, 12.767, 14.452], [4.864, 0.104, 11.109], [12.35, 9.046, 13.419], [11.603, 14.892, 6.011], [8.489, 4.391, 13.741], [4.735, 9.703, 5.005], [15.069, 1.287, 6.331], [6.908, 11.013, 6.142], [14.141, 9.747, 5.572], [8.453, 6.118, 9.702], [2.391, 7.299, 4.64], [9.156, 14.834, 12.205], [12.424, 3.977, 12.876], [13.816, 9.741, 9.461], [6.308, 3.213, 8.396], [4.42, 7.226, 8.363], [2.533, 5.024, 8.479], [11.068, 11.974, 2.807], [1.581, 14.286, 10.119], [14.032, 7.67, 11.718], [7.618, 8.63, 7.591], [10.415, 3.056, 10.889], [0.326, 11.478, 11.171], [14.574, 2.622, 1.82], [8.022, 15.112, 5.428], [1.135, 4.504, 12.34], [10.507, 11.792, 7.123], [0.168, 14.593, 14.107], [7.618, 12.618, 2.946], [10.289, 9.854, 1.116], [12.05, 5.492, 10.547], [4.984, 13.412, 3.225], [12.0, 7.918, 7.752], [10.025, 7.553, 13.607], [14.569, 5.816, 13.989], [0.488, 10.233, 14.629], [11.123, 5.656, 1.361], [14.53, 14.327, 4.207], [13.391, 0.181, 11.631], [4.645, 10.72, 14.911], [7.198, 12.208, 9.754], [6.951, 2.003, 10.791], [0.402, 10.936, 3.578], [12.69, 0.159, 1.937], [7.039, 2.102, 14.362], [11.918, 1.112, 9.425], [2.577, 1.714, 9.832], [8.301, 13.564, 0.405], [5.539, 14.302, 8.174], [4.482, 6.37, 2.821], [1.735, 14.506, 2.824], [8.316, 11.177, 14.163], [3.172, 2.162, 0.118], [9.441, 13.994, 9.563], [10.17, 6.196, 5.609], [6.313, 7.079, 4.781], [5.715, 2.615, 3.034], [2.566, 3.009, 4.364], [6.116, 11.928, 12.419], [8.381, 2.34, 6.801], [8.198, 8.831, 2.826], [3.937, 0.907, 6.421], [13.755, 14.323, 7.763], [8.141, 4.793, 4.169], [0.133, 2.944, 8.77], [8.032, 1.679, 1.698]]}}, "run_times": ["melt and quench on a learned NEP in LAMMPS, and an anneal on PET-MAD-S 1.6, 6 runs (100 atoms): 902 to 1,814 s each on 4 vCPUs (AMD EPYC).", "r²SCAN+rVV10 relaxation in VASP, 6 runs (100 atoms): 1,086 to 2,111 s each on 16 vCPUs (AMD EPYC, Intel Xeon).", "a step, with no result, 4 runs: 59 to 139 s each on 16 vCPUs (AMD EPYC, Intel Xeon).", "r²SCAN+rVV10 elastic constants in VASP, 6 runs (100 atoms): 976 to 1,600 s each on 16 vCPUs (AMD EPYC, Intel Xeon).", "HSE06 levels in VASP, 4 runs (100 atoms): 128 to 281 s each on 16 vCPUs (AMD EPYC).", "r²SCAN optical spectrum in VASP, 4 runs (100 atoms): 558 to 994 s each on 16 vCPUs (AMD EPYC, Intel Xeon)."]}